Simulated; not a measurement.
{"formula": "Ca2LaAg", "space_group": "P4mm", "property": "orbital make-up of the electronic states", "method": {"name": "r²SCAN, with Löwdin's projections of the states", "program": "our DFT code", "known_error": "In our tests on 61 crystals, our DFT code and VASP agreed within 0.05 eV on a centre and 1 point on a share nine times in ten, but another choice of orbitals often changes a share by 10 to 60% of itself, and typically moves a centre by 0.1 eV, or by 0.3 for an early metal's d and 0.7 for a metal's p."}, "notes": ["Our DFT code projects the states on free atoms' orbitals, made orthogonal by Löwdin's method, and our own script averages over energy, so counts and shares are approximate.", "A shell's centre is the mean energy of the middle 80% of its filled states, over all its element's atoms, and its marks are the means around their 10% and 90% points. Its count includes its share of the bonds, so a formally empty shell has one too.", "Energies are from the Fermi level, and states are counted down to −12 eV, or −17 for La 5d. A shell may have gaps between its marks, so its centre is a mean and needn't be a level. Weight in a distant band can pull a mark far out, and the centre too.", "Densities of states are of both spins, and are converged to about 5%, except beside narrow peaks and in dips. Those at the Fermi level are averaged over about 0.1 eV, so beside a steep edge they take in its tail.", "The rest of the states lies in shells that aren't named, such as most elements' outer s, or in no orbital, as between the atoms. Most metals' empty p shells aren't projected on, so their neighbours' counts and shares take in part of that weight.", "The empty d shell of Ca is projected on for the shares, and not for the counts.", "The d shells of Ca and La are wide enough to take in part of the neighbours' states, so their weight in the filled states and at the Fermi level can be too high.", "The f shell of La is empty in the free atom, so its count is mixed in from other states, and its weight in the filled states and at the Fermi level depends much on the projection.", "The remaining notes are on the crystal's structure and ground state.", "r²SCAN can give a metal moments that are too large, or that the real one lacks, and can choose the wrong order."], "caution": "The crystal's structure or ground state is in some doubt; see the notes after the results.", "structure": {"cell": {"a": 3.779, "c": 9.587}, "sites": [["Ca", "1a", 0, 0, 0], ["Ca", "1b", 0.5, 0.5, 0.3156], ["La", "1a", 0, 0, 0.6183], ["Ag", "1b", 0.5, 0.5, 0.8171]], "relaxed_in": "r²SCAN", "starting_structure": "a calculated one from the Alexandria database"}, "values": {"filled_shells": {"La 5d": {"electrons_per_atom": 2.5, "centre_eV": -1.08, "lower_mark_eV": -3.5, "upper_mark_eV": -0.1}, "La 4f": {"electrons_per_atom": 0.1, "centre_eV": -1.02, "lower_mark_eV": -4.6, "upper_mark_eV": -0.1}, "Ag 4d": {"electrons_per_atom": 9.8, "centre_eV": -5.01, "lower_mark_eV": -5.2, "upper_mark_eV": -4.8}}, "states_at_the_fermi_level_per_eV_per_atom": 0.83, "mean_states_per_eV_per_atom_in_ranges_from_the_fermi_level": {"−1.5 to 0 eV": 0.74, "−0.3 to 0 eV": 0.95, "0 to 0.3 eV": 0.91, "0 to 1.5 eV": 1.26}, "shares_at_the_fermi_level_percent": {"La 5d": 38, "Ca 3d": 31, "La 4f": 3, "Ag 4d": 2, "the rest": 26}, "states_at_the_fermi_level_per_eV_per_atom_of_its_element": {"Ca 3d": 0.52, "La 5d": 1.25, "La 4f": 0.11, "Ag 4d": 0.052}}, "ground_state": {"method": "r²SCAN", "program": "our DFT code", "energy_above_hull_meV_per_atom": 55, "magnetic_order": "ferromagnetic", "kind_of_order_is_decided_in_this_method": false}, "notes_on_the_results": {"notes": ["Within 1.5 eV of the Fermi level the density of states, per eV and atom and averaged over about 0.1 eV, is highest (2.24) at the upper end of that range. Within 1.5 eV of the Fermi level it is lowest (0.38) at the lower end of that range.", "The remaining notes are on the crystal's structure and ground state.", "In its magnetic order, a distortion shifts atoms by up to 0.06 Å, which is averaged out in the structure that is given."]}, "run_times": {"this_property": ["Our DFT code, r²SCAN single point with density of states, 2 runs (8 atoms, 225 k-points, 1,700-point k-mesh for the density of states, spin-polarised): 5.3 to 13 min each on 16 vCPUs.", "Of these, the runs added for the analysis of the shells (methods run: r²SCAN) used 3.5 vCPU-hours.", "Of these, the runs added for the analysis of the Fermi level (methods run: r²SCAN) used 84 vCPU-minutes.", "A calculation may also rest on runs that weren't added for it."]}}